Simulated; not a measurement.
{"property": "formation energy and charge levels of a defect in a 2D semiconductor or insulator", "host": "monolayer TiS₃ (ZrSe₃ type)", "formula": "TiS3", "defect": "Sb on an outer site of S", "symbol": "Sb_S", "series": ["Atoms on an outer site of S, in monolayer TiS₃, with what is put in changing", "Monolayers with Sb on the site of an anion, with the host changing"], "method": "Plane-wave PAW DFT in our DFT code, on a free-standing monolayer that repeats only in its plane, with no symmetry and no vibrations. r²SCAN+rVV10 made 88 rough relaxations in a cell of 64 sites at one k-point, from different sites, remade bonds, random moves and net spins, and from the lowest neutral shapes among 120 relaxations in a learned potential. The search had no starts from the learned potential PET-MAD. In 3,051 other cases its starts gave a neutral form over 0.1 eV (4% of a typical gap) below the other first starts' in 1.0%, and such a form of another defect in 2.4%. That test covered only neutral states. r²SCAN+rVV10 relaxed the lowest few at each charge in the main cell of 192 sites at Γ, and HSE06, which has no dispersion here, relaxed the lowest few of those, and each charge's shape at the next. r²SCAN+rVV10 also tried HSE06's lowest. rev-vdW-DF2 relaxed only r²SCAN+rVV10's lowest, or failing that HSE06's. Each of these three functionals has its own lattice, which is held. Forces were brought under 0.025 eV/Å. The charges from −2 to +2 were tried. The screened hybrid is a single point on HSE06's structure. It is r²SCAN with a share of exact exchange that follows the sheet's calculated screening, from 8% at short range to 100% at long range. Spin–orbit coupling is only in the values that name it, which are single points with any moment along the normal. Each listed charge's lowest state in the main cell was tested by our DFT code's search for lower electronic states. A charged cell is corrected to a lone defect by our own form of the dielectric-slab correction (after Komsa and others, Phys. Rev. X 4, 031044), with r²SCAN+rVV10's static polarisabilities and the far atoms' potentials.", "lab_check_and_known_error": "This kind missed its lab check for levels, sites and ionisation energies, and passed it for the type of doping. The levels were measured by tunnelling in Mo and W dichalcogenides on substrates, while these sheets are free, and are themselves uncertain by 0.1 to 0.35 eV. With spin–orbit shifts added, HSE06's one-electron levels missed 21 measured depths by 0.30 eV on average (14% of the gap, against a mark of 10%), mostly by being shallower, and ordered 87% of clearly different pairs rightly. Its charge transition levels missed 12 by 0.29 eV (15%), the screened hybrid's by 0.27 (14%), and both ordered only 55% rightly. HSE06 had the measured type of doping in 24 of 26 cases, and the site, shape or spin in 10 of 14, some of them measured on thicker crystals, and two hosts' ionisation energies missed by 3% on average. Before doubtful measurements were set aside those were 25 of 29, 10 of 15 and, for three hosts, 6%. No formation energy was checked against a measurement. In r²SCAN+rVV10, and mostly in Mo and W dichalcogenides, a cell about twice as large moved formation energies and levels by 0.02 eV on average (under 1% of the mean energy or gap), though a shallow carrier's can move by 0.2. In that functional VASP repeated 49 formation energies to 0.02 eV on average (0.7% of their mean size), and 99 levels to under 0.01 eV (0.3% of the gap). In 59 cases from across this kind, a search with three times the starts found an HSE06 state that was over 0.1 eV lower (4% of a typical gap) at 10 of 195 charges, by up to 0.85 eV, though at none in a Mo or W dichalcogenide.", "definitions": "A defect counts as named while its guests stay near their sites and no other atom leaves its own by most of a bond. Other defects of the same atoms, such as swaps, weren't searched in full. Charge transition levels are thermodynamic, between the lowest shapes and spins found at each charge, and include the weakly screened energy of charging a sheet in vacuum. Of the band gaps, only the screened hybrid's and G₀W₀'s have that energy too, so a level just beyond another method's edge (a negative depth) can be inside a free sheet's gap. The screened hybrid's depths can be a few tenths of an eV too large, as its gap is mostly wider than G₀W₀'s and lacks spin–orbit coupling. A substrate or a dielectric would narrow the gap, and make donors and acceptors shallower. A carrier spreads over the cell if its mean weight on the outer half of the atoms is over 60% of that on all. A charge that is only such a carrier isn't counted, and a method that doesn't hold a charge has no value for its levels. A defect that is positive at mid-gap acts as a donor, and one that is negative as an acceptor, while a neutral one may still be a deep trap. There two charges are given where a level lies within 0.1 eV, and a neutral defect's spread carrier counts as given up. The screening length is 2π times the in-plane polarisability. One-electron levels are Kohn–Sham eigenvalues above that method's valence band, aligned by the far atoms with no charge correction. They're among the ten bands on either side of the last filled one, less those that spread over the cell. Without spin or spin–orbit coupling each holds two electrons. HSE06's solid reservoirs have r²SCAN+rVV10's cells, which are scaled to its own minimum unless they hold layers, chains or molecules. In a limit that is rich in one of the host's elements, the monolayer sets the other's, and no further compound is considered. A method in which the monolayer is unstable against its elements has no such limits. Heights count from the bent sheet, and nearest atoms are in Å from the defect's middle, with z along the normal. Moments are Hirshfeld's. A small v is a vacancy.", "notes": ["Sb_S(+1) is counted, in r²SCAN+rVV10 and the runs that start from it, with another shape. There: One Sb lies 0.85 Å outwards and 0.12 Å sideways from a site of S, with 2 S at 2.39 and 2.64 Å and 2 Ti at 3.08 and 3.21 Å. Of the host's atoms, these have drawn apart: S–Ti from 2.49 to 3.39 Å.", "Sb_S(0) ended with another shape in rev-vdW-DF2 than it started with.", "At the charge -2, r²SCAN+rVV10 didn't hold a further electron at the defect.", "In HSE06 the charge -1 is stable over less than 0.15 eV, which is within the method's error."], "host_values": {"lattice_constants_Å": {"HSE06": [3.395, 5.007], "r²SCAN+rVV10": [3.401, 5.007], "rev-vdW-DF2": [3.396, 4.993]}, "bonds_in_HSE06_Å": {"S–S": [2.03], "Ti–S": [2.44, 2.47, 2.66]}, "band_gap_eV": {"HSE06": 1.09, "screened hybrid": 1.51, "r²SCAN+rVV10": 0.52, "rev-vdW-DF2": 0.3, "r²SCAN+rVV10 with spin–orbit coupling": 0.52, "G₀W₀ from r²SCAN, on HSE06's structure": 1.37}, "valence_band_from_the_vacuum_eV": {"HSE06": -5.76, "screened hybrid": -6.03, "r²SCAN+rVV10": -5.59, "rev-vdW-DF2": -5.58, "r²SCAN+rVV10 with spin–orbit coupling": -5.59}, "static_screening_length_in_r²SCAN+rVV10_Å": 69.6, "formation_energy_eV_per_formula_unit": {"HSE06": -4.48, "r²SCAN+rVV10": -4.47, "rev-vdW-DF2": -4.16}}, "formation_energy_when_neutral_eV": {"caution": "Some of these results are doubtful; see the notes after them.", "from solid Sb (R-3m) and α-S": {"HSE06": 1.75, "r²SCAN+rVV10": 1.6, "rev-vdW-DF2": 1.34}, "on the two limits": "They are lower bounds, since a guest's own compounds with the host's elements may form first, which can raise them by several eV.", "Ti-rich, with Sb from solid Sb (R-3m)": {"HSE06": 0.26, "r²SCAN+rVV10": 0.11, "rev-vdW-DF2": -0.05}, "S-rich, with Sb from solid Sb (R-3m)": {"HSE06": 1.75, "r²SCAN+rVV10": 1.6, "rev-vdW-DF2": 1.34}, "notes_on_the_results": {"caution": ["In r²SCAN+rVV10 and rev-vdW-DF2 a carrier spreads over the cell, unlike in HSE06."]}}, "charge_with_the_Fermi_level_at_mid_gap": {"HSE06": "+1 or 0", "screened hybrid": "+1 or 0", "r²SCAN+rVV10": "+1", "rev-vdW-DF2": "+1"}, "charges_stable_within_the_gap": {"HSE06": [1, 0, -1], "screened hybrid": [1, 0, -1]}, "charge_transition_levels": [{"transition": "(+2/+1)", "caution": "Some of these results are doubtful; see the notes after them.", "from_the_vacuum_eV": {"HSE06": -6.08, "screened hybrid": -6.12, "r²SCAN+rVV10": -6.24, "rev-vdW-DF2": -6.47, "r²SCAN+rVV10 with spin–orbit coupling": -6.24}, "above_the_valence_band_eV": {"HSE06": -0.32, "screened hybrid": -0.09, "r²SCAN+rVV10": -0.65, "rev-vdW-DF2": -0.89, "r²SCAN+rVV10 with spin–orbit coupling": -0.65}, "below_the_conduction_band_eV": {"HSE06": 1.41, "screened hybrid": 1.59, "r²SCAN+rVV10": 1.17, "rev-vdW-DF2": 1.19, "r²SCAN+rVV10 with spin–orbit coupling": 1.17}, "notes_on_the_results": {"caution": ["At the charge +1, r²SCAN+rVV10 has another shape or spin than HSE06, and rev-vdW-DF2 starts from that."]}}, {"transition": "(+1/0)", "caution": "Some of these results are doubtful; see the notes after them.", "from_the_vacuum_eV": {"HSE06": -5.15, "screened hybrid": -5.21, "r²SCAN+rVV10": -5.35, "rev-vdW-DF2": -5.56, "r²SCAN+rVV10 with spin–orbit coupling": -5.35}, "above_the_valence_band_eV": {"HSE06": 0.62, "screened hybrid": 0.82, "r²SCAN+rVV10": 0.24, "rev-vdW-DF2": 0.02, "r²SCAN+rVV10 with spin–orbit coupling": 0.24}, "below_the_conduction_band_eV": {"HSE06": 0.47, "screened hybrid": 0.69, "r²SCAN+rVV10": 0.28, "rev-vdW-DF2": 0.28, "r²SCAN+rVV10 with spin–orbit coupling": 0.28}, "notes_on_the_results": {"caution": ["In r²SCAN+rVV10, rev-vdW-DF2 and r²SCAN+rVV10 with spin–orbit coupling a carrier spreads over the cell, unlike in HSE06. At the charge +1, r²SCAN+rVV10 has another shape or spin than HSE06, and rev-vdW-DF2 starts from that."]}}, {"transition": "(0/-1)", "caution": "Some of these results are doubtful; see the notes after them.", "from_the_vacuum_eV": {"HSE06": -4.68, "screened hybrid": -4.73, "r²SCAN+rVV10": -4.61, "r²SCAN+rVV10 with spin–orbit coupling": -4.62}, "above_the_valence_band_eV": {"HSE06": 1.08, "screened hybrid": 1.3, "r²SCAN+rVV10": 0.98, "r²SCAN+rVV10 with spin–orbit coupling": 0.97}, "below_the_conduction_band_eV": {"HSE06": 0.01, "screened hybrid": 0.21, "r²SCAN+rVV10": -0.46, "r²SCAN+rVV10 with spin–orbit coupling": -0.45}, "notes_on_the_results": {"caution": ["The defect overlaps its images, so this value depends on the cell's size. In r²SCAN+rVV10 it moves by -0.19 eV from Γ to the zone's boundary. In r²SCAN+rVV10 and r²SCAN+rVV10 with spin–orbit coupling a carrier spreads over the cell, unlike in HSE06."]}}], "agreement_of_the_methods": "HSE06, r²SCAN+rVV10 and rev-vdW-DF2 agree on the sign of the formation energy from the elements, and span 0.41 eV, or 23% of the largest. HSE06, screened hybrid, r²SCAN+rVV10 and rev-vdW-DF2 agree on its charge at mid-gap, though a level lies close to there. From the vacuum, the 4 functionals' (+2/+1) levels span 0.39 eV, or 36% of HSE06's gap. From the vacuum, the 4 functionals' (+1/0) levels span 0.41 eV, or 38% of HSE06's gap. From the vacuum, the 3 functionals' (0/-1) levels span 0.12 eV, or 11% of HSE06's gap.", "states": [{"charge": 2, "method": "HSE06", "net_spin_μB": 1, "structure": "One Sb lies 1.77 Å outwards and 0.75 Å sideways from a site of S, with 2 S at 2.40 and 2.51 Å. From it, that site's other neighbours are 2 Ti at 3.65 and 4.39 Å. Of the host's atoms, these have drawn apart: S–Ti from 2.47 to 3.50 Å.", "largest_moments_μB": ["Sb 0.76", "S 0.07"], "Bader_charges_e": ["Sb +0.95"], "one_electron_levels_in_the_gap_eV": {"HSE06": ["1.03: down, empty, 46% on Sb, 31% on S, 23% on Ti"], "r²SCAN+rVV10 with spin–orbit coupling": []}, "charge_correction_eV": 2.99, "nearest_atoms": ["Sb 0.35 -0.13 4.55", "S -0.37 -1.48 2.71", "S 2.46 0.21 3.24", "Ti 1.44 -0.80 1.13", "Ti -2.25 -0.88 1.10", "S -0.36 3.04 2.78", "S 1.32 1.58 0.45", "S -2.04 1.58 0.43", "S -3.67 0.12 2.75", "S -0.37 -0.88 -0.50", "S 3.06 -1.67 2.71"]}, {"charge": 1, "method": "HSE06", "net_spin_μB": 0, "structure": "One Sb lies 0.85 Å outwards from a site of S, with 3 S at 2.38, 2.78 and 2.81 Å and 2 Ti at 3.08 Å. Of the host's atoms, these have drawn apart: S–Ti from 2.47 to 3.26 Å and S–Ti from 2.47 to 3.30 Å.", "Bader_charges_e": ["Sb +0.67"], "one_electron_levels_in_the_gap_eV": {"HSE06": [], "r²SCAN+rVV10 with spin–orbit coupling": []}, "charge_correction_eV": 0.71, "nearest_atoms": ["Sb 0.00 0.00 3.61", "S -0.01 -2.18 2.65", "Ti 1.66 -1.02 1.22", "Ti -1.67 -1.02 1.22", "S 2.74 -0.01 3.12", "S -2.77 -0.01 3.11", "S -0.01 2.95 2.79", "S -1.67 1.45 0.40", "S 1.66 1.46 0.40", "S -0.01 -1.02 -0.52"], "next_states_found": [{"higher_by_eV": {"HSE06": 0.0}, "net_spin_μB": 0, "structure": "One Sb lies 0.87 Å outwards and 0.10 Å sideways from a site of S, with 2 S at 2.38 and 2.61 Å and 2 Ti at 3.06 and 3.20 Å. Of the host's atoms, these have drawn apart: S–Ti from 2.47 to 3.45 Å."}, {"higher_by_eV": {"HSE06": 0.26}, "net_spin_μB": 2, "structure": "One Sb lies 1.70 Å outwards and 0.68 Å sideways from a site of S, with 2 S at 2.38 and 2.51 Å. From it, that site's other neighbours are 2 Ti at 3.65 and 4.31 Å. Of the host's atoms, these have drawn apart: S–Ti from 2.47 to 3.37 Å."}]}, {"charge": 0, "method": "HSE06", "net_spin_μB": 1, "structure": "One Sb lies 0.84 Å outwards from a site of S, with 3 S at 2.38, 2.72 and 2.86 Å and 2 Ti at 3.10 Å. Of the host's atoms, these have drawn apart: S–Ti from 2.47 to 3.25 Å and S–Ti from 2.47 to 3.46 Å.", "largest_moments_μB": ["Ti 0.57", "Ti 0.20", "Ti 0.12"], "Bader_charges_e": ["Sb +0.65"], "one_electron_levels_in_the_gap_eV": {"HSE06": [], "r²SCAN+rVV10 with spin–orbit coupling": []}, "nearest_atoms": ["Sb 0.00 0.00 3.63", "S -0.02 -2.17 2.66", "Ti -1.68 -1.03 1.24", "Ti 1.68 -1.01 1.23", "S 2.68 0.01 3.17", "S -2.81 -0.03 3.11", "S -0.01 2.94 2.81", "S -1.67 1.45 0.42", "S 1.66 1.45 0.42", "S -0.01 -1.03 -0.49"], "next_states_found": [{"higher_by_eV": {"HSE06": 0.03}, "net_spin_μB": 1, "structure": "One Sb lies 0.65 Å outwards and 0.12 Å sideways from a site of S, with 1 S at 2.36 Å and 2 Ti at 2.96 Å."}]}, {"charge": -1, "method": "HSE06", "net_spin_μB": 0, "structure": "One Sb lies 0.58 Å outwards and 0.11 Å sideways from a site of S, with 1 S at 2.38 Å and 2 Ti at 2.84 Å.", "Bader_charges_e": ["Sb +0.07"], "one_electron_levels_in_the_gap_eV": {"HSE06": ["0.21: filled, 37% on Sb, 34% on Ti, 30% on S", "0.42: filled, 41% on Ti, 30% on Sb, 29% on S"], "r²SCAN+rVV10 with spin–orbit coupling": ["0.16 (×2): filled", "0.47 (×2): filled"]}, "charge_correction_eV": 0.71, "nearest_atoms": ["Sb 0.00 0.00 3.42", "S 0.00 -2.28 2.73", "Ti 1.69 -1.11 1.43", "Ti -1.69 -1.11 1.43", "S 0.00 2.89 2.76", "S -1.69 1.40 0.47", "S 1.69 1.40 0.47", "S 0.00 -1.10 -0.36", "S 3.48 -0.10 2.85", "S -3.48 -0.11 2.86"], "next_states_found": [{"higher_by_eV": {"HSE06": 0.2}, "net_spin_μB": 0, "structure": "One S lies 0.64 Å beyond the sheet's outer plane of atoms, in line with a site of S on the sheet's far side along the normal, with 1 Ti at 2.33 Å and 1 Sb at 2.41 Å. One Sb lies 0.97 Å outwards and 0.47 Å sideways from a site of S, with 2 S at 2.42 Å and 2 Ti at 2.94 and 3.31 Å. A site of S is empty, and around it S–Ti is 2.24 and 2.40 Å, against 2.47 Å in the perfect sheet. Those two sites are 3.40 Å apart, in one plane of atoms."}]}], "lowest_neutral_shapes_of_the_search": [{"method": "r²SCAN+rVV10, roughly, in the small cell", "above_the_lowest_eV": 0.0, "net_spin_μB": 1, "structure": "One Sb lies 0.67 Å outwards and 0.15 Å sideways from a site of S, with 2 S at 2.39 and 2.92 Å and 2 Ti at 3.01 Å."}, {"method": "r²SCAN+rVV10, roughly, in the small cell", "above_the_lowest_eV": 0.06, "net_spin_μB": 1, "structure": "One Sb lies 0.85 Å outwards and 0.13 Å sideways from a site of S, with 2 S at 2.39 and 2.64 Å and 2 Ti at 3.09 and 3.26 Å. Of the host's atoms, these have drawn apart: S–Ti from 2.49 to 3.43 Å."}, {"method": "r²SCAN+rVV10, roughly, in the small cell", "above_the_lowest_eV": 0.23, "net_spin_μB": 1, "structure": "One S lies 0.62 Å beyond the sheet's outer plane of atoms, in line with a site of S on the sheet's far side along the normal, with 1 Sb at 2.35 Å and 1 Ti at 2.46 Å. One Sb lies 1.27 Å outwards and 0.44 Å sideways from a site of S, with 2 S at 2.35 and 2.42 Å and 2 Ti at 3.30 and 3.57 Å. A site of S is empty, and around it S–Ti is 2.28 and 2.36 Å, against 2.49 Å in the perfect sheet. Those two sites are 3.40 Å apart, in one plane of atoms."}, {"method": "r²SCAN+rVV10, roughly, in the small cell", "above_the_lowest_eV": 0.41, "net_spin_μB": 1, "structure": "One Sb lies 2.19 Å outwards and 0.36 Å sideways from a site of S, with 1 S at 2.38 Å. From it, that site's other neighbours are 2 Ti at 4.34 Å."}], "run_times": ["r²SCAN+rVV10 single point in our DFT code (64 atoms): 19 s on 4 vCPUs (AMD EPYC).", "r²SCAN+rVV10 rough relaxations of the search, up to eight in turn, in our DFT code, 18 runs (64 atoms): 92 to 3,200 s each on 4 vCPUs (AMD EPYC 9755).", "relaxations with a learned potential, and not DFT (64 atoms): 4 s on one shared H100.", "r²SCAN+rVV10 single point in our DFT code, 6 runs (192 atoms): 58 to 309 s each on 16 vCPUs (AMD EPYC, AMD EPYC 9755).", "r²SCAN+rVV10 relaxation in our DFT code, 11 runs (192 atoms): 189 to 537 s each on 16 vCPUs (AMD EPYC 9755).", "HSE06 single point in our DFT code (192 atoms): 14 s on one H200.", "HSE06 relaxation in our DFT code, 16 runs (192 atoms): 15 to 66 s each on one H100.", "HSE06 search for a lower electronic state in our DFT code, 6 runs (192 atoms): 44 to 69 s each on one H100.", "r²SCAN+rVV10 search for a lower electronic state in our DFT code, 6 runs (192 atoms): 510 to 1,754 s each on 16 vCPUs (AMD EPYC 9755).", "screened hybrid single point in our DFT code (192 atoms): 42 s on one H200.", "screened hybrid single point with a search for a lower electronic state in our DFT code, 4 runs (192 atoms): 53 to 145 s each on one H100.", "rev-vdW-DF2 single point in our DFT code (192 atoms): 39 s on 16 vCPUs (AMD EPYC).", "rev-vdW-DF2 relaxation with a search for a lower electronic state in our DFT code, 4 runs (192 atoms): 213 to 766 s each on 16 vCPUs (AMD EPYC 9755).", "r²SCAN+rVV10 spin–orbit single point in our DFT code (192 atoms): 20 s on one H200.", "r²SCAN+rVV10 spin–orbit single point with a search for a lower electronic state in our DFT code, 4 runs (192 atoms): 25 to 49 s each on one H100."]}